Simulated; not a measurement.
{"reaction": "Rh(MeCp)(cod) → Rh(MeCp) + cod", "what": "Loss of cod from (1,5-cyclooctadiene)(methylcyclopentadienyl)rhodium as a neutral molecule, in the gas", "ligands": {"MeCp": "methylcyclopentadienyl", "cod": "1,5-cyclooctadiene"}, "about": "Each species is calculated as one uncharged molecule in vacuum, in its lowest form found, whatever its form in a real solid, liquid or vapour. Molecules are chosen to fill series, and some have never been made.", "series": ["Loss of cod from M(MeCp)(cod) as a neutral molecule, in the gas", "Loss of L from Rh(MeCp)L as a neutral molecule, in the gas", "Loss of cod from Rh(cod)Z as a neutral molecule, in the gas"], "method": {"program": "The DFT code, in Gaussian basis sets, with all electrons and scalar relativity (X2C).", "structures": "Shapes, conformers and spins were searched with the learned potential OrbMol-v2. The lowest few of each spin were then relaxed in PBE0-D3(BJ), which also gave the harmonic vibrations. That used x2c-TZVPPall on C and H, and the energies' basis on other atoms.", "energies": "Single points on those structures, each with a search for lower electronic states, in x2c-TZVPPall (quadruple zeta from K on) with added diffuse functions, and with no counterpoise correction. Open shells are unrestricted, and so is a singlet where that lowers it. Each species has the spin that is lowest in ωB97M-V, which is the main method. ωB97M(2) is a double hybrid. Its second-order term can fail badly for a partly filled d shell, above all in the first row.", "CCSD(T)": "On restricted Hartree–Fock orbitals, in x2c-TZVPPall, plus MP2's change on going to x2c-QZVPPall with added diffuse functions. Hf to Hg instead have cc-pwCVTZ-PP and cc-pwCVQZ-PP, with core potentials. The valence is correlated, with any shells just under it, and the rest is frozen. It isn't extrapolated to a complete basis.", "thermal_terms": "An ideal gas at 1 bar, of rigid rotors with PBE0-D3(BJ)'s unscaled harmonic vibrations. The entropy of modes under about 100 cm⁻¹ is damped by Grimme's formula. Only one conformer counts, so entropies and free energies of floppy molecules are rough. All the methods share these terms, and the spin–orbit shift.", "charges_and_bond_orders": "Intrinsic charges and spin populations come from the DFT code's own form of intrinsic atomic orbitals, and bond orders are Wiberg–Mayer indices in similar orbitals.", "spin_orbit_coupling": "Its shift is that of self-consistent two-component PBE0, in a triple-zeta basis with spin–orbit core potentials on heavy atoms. A light degenerate radical has its first-order lowering instead, and a free F, Cl or Br atom has its hydride's shift plus that lowering (an atom's from the DFT code's built-in PBE atom)."}, "check_against_measurements": "This reaction counts as unchecked, as the check had too few cases like it. On 25 measured binding enthalpies of neutral ligands (mostly CO on transition metals, and amines and ethers on group 13), ωB97M-V is off by a mean of 13 kJ/mol (12%), and misses the marks that were set beforehand.", "check_of_the_search": "Of 139 random reactions that were searched again, with 2.5 times the effort and other random starts, 0 of 263 species and 2 of 32 saddles came out over 4 kJ/mol lower. The largest fall in a barrier was 41 kJ/mol (13%). The reaction enthalpies moved by a mean of 0.1 kJ/mol (0.04%). That leaves out 1 whose repeat hadn't ended.", "doubts": ["Some of these results are doubtful; see the notes after them."], "products_less_reactants": {"enthalpy_at_298_K_kJ_per_mol": {"ωB97M-V": 338.6, "PBE0-D3(BJ)": 358.8, "r²SCAN-D4": 385.8, "ωB97M(2)": 404.7, "CCSD(T)": 393.5}, "agreement": "The 5 values agree on its sign. They span 66 kJ/mol, or 20% of ωB97M-V's.", "its_parts_kJ_per_mol": {"ωB97M-V electronic energy": 346.6, "spin–orbit shift": -0.9, "PBE0-D3(BJ) zero-point energy": -10.7, "heating to 298 K": 3.6}, "PBE0-D3(BJ)_entropy_at_298_K_J_per_mol_K": 225, "ωB97M-V_Gibbs_energy_at_1_bar_kJ_per_mol": {"298 K": 272, "500 K": 225, "700 K": 180}, "D3(BJ)_dispersion's_part_of_PBE0's_value_kJ_per_mol": 31.7}, "the_broken_bond_in_PBE0-D3(BJ)": {"ligand": "cod", "binds": "by 4 of its 4 possible donor atoms", "distances_Å": {"Rh–C": [2.097, 2.097, 2.103, 2.112]}, "sum_of_those_bonds'_orders": 2.03, "ligand's_intrinsic_charge_e": -0.34, "ligand's_Bader_charge_e": -0.23, "electronic_energy_to_part_the_unrelaxed_fragments_kJ_per_mol": 503, "their_relaxation_afterwards_kJ_per_mol": {"the rest": -4, "the ligand": -131}}, "ceilings_on_the_rate": {"method": "A rough ceiling, as no path was searched: the equilibrium constant, times the rate at which the two products would rejoin if every collision of hard spheres 5 Å across did so, and at most kT/h. A barrier to rejoining, a change of spin or the need to line up makes the real rate lower, perhaps by powers of ten. It's the forward rate alone, in the high-pressure limit, so a small molecule at a reactor's pressure can be far slower, and a surface far faster. The rates aren't checked against measurements, and an error of 10 kJ/mol changes one 8-fold at 300 °C. The methods share their entropies, whose error can be tenfold too, and isn't in the spread.", "200 °C": {"log10_of_the_rate_per_s": {"ωB97M-V": -15.9, "PBE0-D3(BJ)": -18.1, "r²SCAN-D4": -21.1, "ωB97M(2)": -23.2, "CCSD(T)": -22.0}, "spread_across_methods_in_powers_of_ten": 7.3, "in_ωB97M-V": {"set_by": "the products' parting", "ΔH_kJ_per_mol": 337, "log10_of_the_prefactor_of_exp(−ΔH/RT)_per_s": 21.4}}, "300 °C": {"log10_of_the_rate_per_s": {"ωB97M-V": -9.4, "PBE0-D3(BJ)": -11.2, "r²SCAN-D4": -13.7, "ωB97M(2)": -15.4, "CCSD(T)": -14.4}, "spread_across_methods_in_powers_of_ten": 6.0, "in_ωB97M-V": {"set_by": "the products' parting", "ΔH_kJ_per_mol": 336, "log10_of_the_prefactor_of_exp(−ΔH/RT)_per_s": 21.2}}, "400 °C": {"log10_of_the_rate_per_s": {"ωB97M-V": -4.8, "PBE0-D3(BJ)": -6.4, "r²SCAN-D4": -8.5, "ωB97M(2)": -10.0, "CCSD(T)": -9.1}, "spread_across_methods_in_powers_of_ten": 5.1, "in_ωB97M-V": {"set_by": "the products' parting", "ΔH_kJ_per_mol": 335, "log10_of_the_prefactor_of_exp(−ΔH/RT)_per_s": 21.1}}}, "species": [{"species": "Rh(MeCp)(cod)", "name": "(1,5-cyclooctadiene)(methylcyclopentadienyl)rhodium", "formula": "C14H19Rh", "spin": "singlet", "spins_tried": ["singlet", "triplet"], "starts_relaxed": {"by the learned potential": 54, "by DFT, until clearly higher": 6}, "in_PBE0-D3(BJ)": {"bonds_to_the_centre": [{"ligand": "MeCp", "count": 1, "binds": "by 5 of its 5 possible donor atoms", "distances_Å": {"Rh–C": [2.196, 2.256, 2.257, 2.264, 2.271]}, "sum_of_those_bonds'_orders": 1.06, "ligand's_intrinsic_charge_e": -0.38}, {"ligand": "cod", "count": 1, "binds": "by 4 of its 4 possible donor atoms", "distances_Å": {"Rh–C": [2.097, 2.097, 2.103, 2.112]}, "sum_of_those_bonds'_orders": 2.03, "ligand's_intrinsic_charge_e": -0.34}], "angles_degrees": {"MeCp–Rh–cod": [180]}, "centre's_charge_e": {"intrinsic": 0.72, "Bader": 0.48}, "dipole_moment_D": 0.42, "highest_filled_level_eV": -5.41, "orbital_gap_eV": 5.2, "zero_point_energy_kJ_per_mol": 774.8, "entropy_at_298_K_J_per_mol_K": 484, "strongest_harmonic_infrared_bands_[cm⁻¹,km/mol]": [[807, 51], [3003, 140], [3061, 106], [3095, 57], [3150, 68]], "atoms_Å": "Rh 0.000 0.000 0.000; C -0.415 1.226 -1.848; C 0.685 1.804 -1.170; C 0.776 3.200 -0.657; C 1.751 0.845 -1.174; C 1.307 -0.320 -1.821; C -0.057 -0.107 -2.192; H -1.362 1.705 -2.043; H 1.408 3.257 0.230; H -0.208 3.591 -0.399; H 1.211 3.861 -1.412; H 2.729 1.003 -0.744; H 1.877 -1.222 -1.978; H -0.683 -0.813 -2.718; C -1.836 0.710 2.275; C -2.338 -0.670 1.858; C -1.672 -1.139 0.578; C -0.515 -1.953 0.565; C 0.226 -2.409 1.796; C 0.511 -1.253 2.752; C 0.654 0.061 2.008; C -0.421 0.959 1.816; H -1.927 0.856 3.360; H -2.468 1.472 1.812; H -2.164 -1.404 2.648; H -3.420 -0.641 1.713; H -2.335 -1.232 -0.277; H -0.396 -2.611 -0.293; H 1.175 -2.838 1.466; H -0.316 -3.221 2.302; H 1.427 -1.454 3.312; H -0.280 -1.163 3.501; H 1.648 0.496 2.031; H -0.163 2.012 1.724"}}, {"species": "Rh(MeCp)", "name": "(methylcyclopentadienyl)rhodium", "formula": "C6H7Rh", "spin": "triplet", "⟨S²⟩_in_ωB97M-V": 2.005, "spins_tried": ["singlet", "triplet", "quintet"], "electronic_energies_of_other_low_spins_over_this_one_kJ_per_mol": {"broken-symmetry singlet (a mixture of spins, with ⟨S²⟩ = 1.00 in ωB97M-V)": {"ωB97M-V": 23.8, "PBE0-D3(BJ)": 25.0, "r²SCAN-D4": 22.3, "ωB97M(2)": 21.9}}, "starts_relaxed": {"by the learned potential": 58, "by DFT, until clearly higher": 3}, "in_PBE0-D3(BJ)": {"bonds_to_the_centre": [{"ligand": "MeCp", "count": 1, "binds": "by 5 of its 5 possible donor atoms", "distances_Å": {"Rh–C": [2.225, 2.225, 2.23, 2.23, 2.235]}, "sum_of_those_bonds'_orders": 1.57, "ligand's_intrinsic_charge_e": -0.47}], "centre's_charge_e": {"intrinsic": 0.47, "Bader": 0.29}, "centre's_intrinsic_spin_population": 1.41, "dipole_moment_D": 1.34, "highest_filled_level_eV": -4.73, "orbital_gap_eV": 2.83, "zero_point_energy_kJ_per_mol": 289.4, "entropy_at_298_K_J_per_mol_K": 360, "strongest_harmonic_infrared_bands_[cm⁻¹,km/mol]": [[782, 72], [838, 16], [1040, 31], [3036, 42], [3132, 14]], "atoms_Å": "Rh 0.000 0.000 0.000; C -0.819 -0.498 -2.008; C 0.297 0.375 -2.184; C 0.289 1.685 -2.894; C 1.443 -0.300 -1.667; C 1.039 -1.579 -1.184; C -0.363 -1.701 -1.395; H -1.830 -0.292 -2.327; H 1.071 2.346 -2.518; H -0.668 2.194 -2.780; H 0.463 1.547 -3.967; H 2.453 0.082 -1.682; H 1.685 -2.331 -0.760; H -0.968 -2.563 -1.160"}}, {"species": "cod", "name": "1,5-cyclooctadiene", "formula": "C8H12", "smiles": "C1=C\\CC/C=C\\CC/1", "spin": "singlet"}], "notes_on_the_results": {"doubts": ["ωB97M-V's reaction energy is 55 kJ/mol below CCSD(T)'s 402 (both electronic), so the main value is unsure."]}, "run_times": ["search over shapes, conformers and spins, with the learned potential OrbMol-v2, 3 runs (14 to 34 atoms): 30 to 253 s each on 4 vCPUs (AMD EPYC).", "PBE0-D3(BJ) relaxations and vibrations, in the DFT code (34 atoms): 925 s on 16 vCPUs (AMD EPYC).", "single points in four functionals, with PBE0's charges and bond orders, in the DFT code (34 atoms): 353 s on 16 vCPUs (AMD EPYC).", "PBE0-D3(BJ) relaxations and vibrations, in the DFT code, 2 runs (14 to 20 atoms): 44 to 508 s each on 8 vCPUs (AMD EPYC).", "single points in four functionals, with PBE0's charges and bond orders, in the DFT code, 3 runs (14 to 20 atoms): 51 to 417 s each on 8 vCPUs (AMD EPYC).", "PBE0 single points without and with spin–orbit coupling, in the DFT code (34 atoms): 20 s on 16 vCPUs (AMD EPYC).", "CCSD(T) in a triple-zeta basis, and MP2 in a quadruple-zeta one, in the DFT code (34 atoms): 154 s on one H200.", "PBE0 single points without and with spin–orbit coupling, in the DFT code (14 atoms): 179 s on 4 vCPUs (AMD EPYC).", "CCSD(T) in a triple-zeta basis, and MP2 in a quadruple-zeta one, in the DFT code, 2 runs (14 to 20 atoms): 336 to 1,435 s each on 16 vCPUs (AMD EPYC).", "PBE0 single points without and with spin–orbit coupling, in the DFT code (20 atoms): 7 s on 8 vCPUs (AMD EPYC).", "PBE0-D3(BJ) single points of the two unrelaxed fragments, in the DFT code (14 atoms): 17 s on 8 vCPUs (AMD EPYC)."]}